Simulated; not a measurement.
{"formula": "C8H6Br2O2", "space_group": "P2_1/c", "property": "refractive index and optical absorption", "method": {"name": "r²SCAN+rVV10 by independent particles, moved to HSE06's gap, without excitons, local fields, phonons or spin–orbit coupling", "program": "dft", "known_error": "In our tests on three crystals of molecules or rare-gas atoms the refractive index was 6 to 9% too high, partly because their relaxed cells are denser than the measured ones."}, "notes": ["Local fields, which are strong in a molecule or a molecular ion, would lower the index most along its bonds, and can halve the birefringence, though they hardly changed a carbonate's.", "The onsets rest on HSE06's gap, which is too narrow in such crystals, and leave out excitons, which lower a real edge and so take back much of that error, or reverse it. In our two tests, that gap lay 0.3 and 0.4 eV above the measured edge of absorption.", "The remaining notes are on the crystal's structure and ground state.", "In a crystal of molecules, the gap in r²SCAN+rVV10 was typically 35 to 45% narrower than by G₀W₀ in our tests."], "structure": {"cell": {"a": 4.836, "b": 25.358, "c": 8.155, "beta": 121.15}, "sites": [["C", "4e", 0.0233, 0.0799, 0.4422], ["C", "4e", 0.0447, 0.6553, 0.2538], ["C", "4e", 0.0759, 0.6318, 0.1108], ["C", "4e", 0.0811, 0.1281, 0.151], ["C", "4e", 0.0987, 0.1555, 0.9945], ["C", "4e", 0.1475, 0.052, 0.3486], ["C", "4e", 0.1761, 0.075, 0.2018], ["C", "4e", 0.309, 0.0422, 0.1083], ["H", "4e", 0.006, 0.0618, 0.5569], ["H", "4e", 0.1183, 0.6959, 0.2923], ["H", "4e", 0.1751, 0.6542, 0.0399], ["H", "4e", 0.2261, 0.0117, 0.3886], ["H", "4e", 0.2688, 0.1386, 0.9613], ["H", "4e", 0.4968, 0.5249, 0.6164], ["O", "4e", 0.3324, 0.0573, 0.9721], ["O", "4e", 0.3999, 0.5052, 0.6828], ["Br", "4e", 0.2159, 0.2298, 0.0487], ["Br", "4e", 0.3254, 0.6473, 0.744]], "relaxed_in": "r²SCAN+rVV10", "starting_structure": "a measured one from the Crystallography Open Database"}, "values": {"refractive_index_at_long_wavelengths": 1.83, "electronic_permittivity": 3.36, "refractive_index_at_589_nm": 1.89, "refractive_index_at_589_nm_by_polarisation": {"nearly perpendicular to the bc plane": 1.73, "along b": 1.94, "at 3° from c": 1.98}, "birefringence_at_long_wavelengths": 0.215, "birefringence_at_589_nm": 0.249, "abbe_number": 20, "onset_of_direct_absorption_at_1_per_μm_eV": 4.1, "onset_above_band_gap_eV": 0.09, "onset_of_direct_absorption_at_10_per_μm_eV": 4.27, "direct_absorption_at_589_nm_per_μm": 0, "efficiency_of_an_ideal_solar_cell_0.5_μm_thick_by_direct_absorption_percent": 0.0}, "ground_state": {"method": "r²SCAN+rVV10", "program": "dft", "energy_above_hull_meV_per_atom": 226, "magnetic_order": "none"}, "notes_on_the_results": {"notes": ["Every transition is moved up by 0.79 eV, which makes the least direct gap 4.08 eV, as in HSE06. The band gap in HSE06 is 4.01 eV, and without phonons nothing is absorbed between the two.", "The transition across r²SCAN+rVV10's least direct gap, at Γ, is weak: its Kane energy 2|p|²/m is 0.51 eV, as a mean over polarisations. That is summed over the 3 transitions within about 0.03 eV of the lowest. The first transition at that point whose mean Kane energy is 1 eV or more lies 0.19 eV higher.", "Some polarisation reaches 1 per μm at 4.08 eV, and at 4.25 eV all of them do, a spread of 0.17 eV. The first polarisation lies along c and the last nearly perpendicular to the bc plane, 89° apart.", "Up to 11 eV, the mean ε₂, smoothed by 0.1 eV, has peaks of 2.8 at 4.7 eV, 3.4 at 5.3 eV, 2.1 at 8.4 eV and 2.9 at 9.6 eV.", "The remaining notes are on the crystal's structure and ground state.", "Its volume ends 6% smaller than in the measured structure from which it began. The calculation leaves out thermal and zero-point expansion."]}, "run_times": {"this_property": ["HSE06 single point with band energies (72 atoms, 10 k-points, bands at 8 k-points): 46 s on 32 vCPUs (Intel Xeon).", "r²SCAN+rVV10 single point with independent-particle optics (72 atoms, 24 k-points, 12-point k-mesh for the optics, 321 bands, k·p interpolation between the k-points): 1.9 min on 16 vCPUs (Intel Xeon).", "r²SCAN+rVV10 single point with independent-particle optics (72 atoms, 24 k-points, 1 k-point for the optics, 106 empty bands): 43 s on 16 vCPUs (Intel Xeon).", "Together these used 66 vCPU-minutes."]}}